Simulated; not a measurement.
{"formula": "ScMg2Au", "space_group": "Cmcm", "property": "Bader charges", "method": {"name": "r²SCAN, with Bader's analysis of the density", "program": "our DFT code", "known_error": "In our tests on over 100 crystals, our DFT code's and VASP's mean charges of an element differed by 0.01 e in the median, and by about 0.3 e at most, in perchlorates, where our DFT code's match a calculation with all the electrons."}, "notes": ["A Bader charge is not an oxidation state: in a salt it's usually smaller, and in an alloy it also counts how the atoms share the space.", "Our own script averages the atoms' charges, and gives any maximum of the density on a bond between two like atoms of a non-metal or metalloid to those atoms.", "Electrons between the atoms, as in an electride, count as an atom's unless the density has a maximum there.", "The values leave out spin–orbit coupling."], "caution": "Some of these results are doubtful; see the notes after them.", "structure": {"cell": {"a": 3.915, "b": 10.204, "c": 8.375}, "sites": [["Sc", "4c", 0, 0.0558, 0.25], ["Mg", "8f", 0, 0.3585, 0.0518], ["Au", "4c", 0, 0.7582, 0.25]], "relaxed_in": "r²SCAN", "starting_structure": "a calculated one from the Alexandria database"}, "values": {"mean_charges_e": {"Sc": 1.4, "Mg": null, "Au": -3.43}, "mean_basin_volumes_Å3": {"Sc": 14.9, "Mg": 9.7, "Au": 45.1}, "electrons_outside_the_atoms_per_formula_unit": null}, "ground_state": {"method": "r²SCAN", "program": "our DFT code", "energy_above_hull_meV_per_atom": 40, "magnetic_order": "none"}, "notes_on_the_results": {"notes": ["The density has maxima away from the nuclei, whose 0.41 electrons per formula unit belong to no atom.", "Some are so faint that a small change of the density could remove them. Mg has +1.22 e with them and about +1.01 without, so its charge is not settled.", "The basins leave out 5% of the cell, where the density is under 0.001 electrons per bohr³ or belongs to no atom."]}, "run_times": {"this_property": ["Our DFT code, r²SCAN single point with Bader charges (8 atoms, 600 k-points): 53 s on 4 vCPUs (Intel Xeon)."]}}